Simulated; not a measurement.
{"material": "amorphous SiO₂/largely crystalline HfO₂ with an oxide layer of 50% Ba and 50% Mg", "family": "dipole layers between amorphous silica and largely crystalline hafnia", "design": {"dopant": "Ba", "codopant": "Mg", "share": 50}, "added_cations_1e14_per_cm2": {"Ba": 3.63, "Mg": 3.63}, "method": "Learned potentials made this structure. NEP89 quenched the two films, and PET-MAD relaxed them, and then, with every mass set to 25 u, melted the middle of the stack at 5000 K, held it at 3200 K for 4.5 ps, cooled it to 1400 K in 9 ps and then to 100 K, and relaxed it. r²SCAN at 500 eV (PAW, Γ point, dipole correction) then relaxed it for up to 12 steps, towards 0.12 eV/Å. Atoms tagged 0 stayed where the potentials put them, and those tagged 2 moved as one body. The undoped stacks' and crystalline oxides' values were calculated beforehand in the DFT code, with the same PAW files. A threshold shift is the vacuum step of a blank, which is the same stack with a layer of HfO₂, less this stack's.", "check_against_measurements": "This method missed its check: for six elements, differences between mean shifts were 0.32 V off, where 0.25 was allowed and predicting no change gives 0.44. That supports a large change's direction, and not its size. The other quantities are unchecked. No measured shift was compared for Ba.", "limits": "There is no silicon channel, gate metal or fixed charge, and the layer was put at the interface by hand. The potentials have no explicit long-range electrostatics. PET-MAD's energies favour large dipoles more than r²SCAN's do, so it probably exaggerates differences between layers. The slab's free faces can set its gap. The melt's height is fixed by an assumed volume for each oxide, which the added thickness mostly repeats.", "note": "This is one small glass. Its step scatters from glass to glass by 0.6 to 1.2 V, depending on the layer, so only the mean of many is a prediction. A state's shares are as the DFT code divides it among the atoms, and another division would give other shares.", "zero_of_the_shifts": "The blank only adds HfO₂ to HfO₂, which should shift nothing, yet its vacuum step lies 0.26 ± 0.05 V from that of the stack with no layer, for an unknown cause. So the zero of these shifts is unsure by about that much, and those from the blank were mostly more negative than the measured ones.", "threshold_shift_of_all_cells_V": {"mean": -0.983, "standard_error": 0.074, "cells": 128, "mean_from_the_stack_with_no_layer": -0.718}, "r2SCAN": {"vacuum_step_hafnia_less_silica_eV": -1.446, "slab_gap_eV": 3.995, "highest_filled_state_shares": {"Si": 0.0, "O": 0.93, "Hf": 0.04, "Ba": 0.01, "Mg": 0.02}, "lowest_empty_state_shares": {"Si": 0.0, "O": 0.4, "Hf": 0.6, "Ba": 0.0, "Mg": 0.0}, "threshold_shift_V": -0.407, "largest_force_left_eV_per_angstrom": 0.431, "dopants": {"Ba": {"effective_coordination_number": 5.78, "oxygen_bond_angstrom": 2.686, "share_of_its_oxygens_on_Si": 0.75, "share_of_its_oxygens_on_Hf": 0.35}, "Mg": {"effective_coordination_number": 4.89, "oxygen_bond_angstrom": 2.07, "share_of_its_oxygens_on_Si": 0.32, "share_of_its_oxygens_on_Hf": 0.79}}, "Si_O_Si_bridges": 42, "oxygens_on_one_Si": 13, "O_O_bonds": 0}, "structure_from_the_learned_potentials": {"cell_angstrom": [10.5, 10.5, 28.0], "elements": "Si Si Si O O O O O Si O O O O O O O O O Si O Si O O O Si O O O O O Si O Si O O Si Si O Si Si Si O O O Si O O O Si O O Si O Si Si O O O O O O O O Si O O O Si Si O Si Si Hf O O Hf Hf O Hf O O O O O O Hf O Hf O Hf Hf O O Hf Hf O O O O Hf O O Hf O O O O Hf Hf Hf O Hf O O O O O Hf O O O O O Hf O Hf Hf O Hf O O O Hf O Hf O O O O O Hf O O O Ba O Ba O Mg Ba O Mg O Ba Mg O O O Mg O", "tags": "1010001100100101101101001010101101011000111101100110110100011001010110001221222122211212222212121222111211211122111121211121212211112222212111211111111111111111", "positions_angstrom": [[6.247, 7.996, 10.959], [5.356, 6.507, 5.664], [5.624, 1.457, 8.962], [4.18, 5.397, 5.503], [1.628, 4.806, 5.431], [1.114, 8.47, 7.598], [4.95, 2.079, 10.322], [7.418, 4.022, 10.193], [8.049, 5.33, 5.876], [6.78, 2.412, 8.329], [6.214, 0.15, 15.442], [6.089, 2.103, 5.812], [2.906, 4.525, 7.727], [2.478, 3.628, 12.801], [0.042, 10.028, 5.799], [7.104, 1.321, 11.671], [5.555, 8.406, 12.328], [6.75, 5.894, 5.071], [3.396, 5.418, 8.996], [7.557, 8.967, 10.783], [1.043, 8.726, 6.006], [5.282, 8.074, 9.656], [2.514, 9.02, 5.447], [9.442, 9.755, 8.132], [10.28, 1.652, 9.347], [4.476, 9.098, 7.35], [1.075, 9.755, 12.64], [7.927, 3.803, 6.384], [3.018, 8.477, 14.294], [8.487, 1.21, 6.581], [8.992, 4.174, 10.628], [0.65, 8.99, 10.218], [0.017, 8.71, 8.756], [9.206, 4.401, 12.2], [3.513, 2.834, 5.79], [1.836, 3.014, 14.207], [7.771, 10.44, 15.889], [0.571, 7.324, 5.345], [4.574, 1.642, 6.163], [4.758, 7.742, 8.184], [5.709, 2.233, 11.766], [0.8, 0.973, 10.444], [6.422, 0.157, 9.477], [4.99, 1.785, 13.142], [0.358, 5.767, 5.784], [10.055, 3.12, 9.95], [9.225, 10.38, 11.695], [5.62, 6.753, 7.247], [9.351, 6.058, 8.31], [2.46, 5.08, 10.278], [9.364, 5.404, 9.723], [4.083, 9.208, 5.769], [4.948, 5.094, 9.534], [2.505, 5.079, 11.972], [9.804, 0.37, 7.003], [9.53, 7.516, 8.921], [4.896, 7.964, 5.045], [0.142, 5.61, 7.405], [4.504, 1.344, 7.768], [8.789, 1.036, 9.581], [3.891, 5.813, 12.318], [0.369, 1.413, 7.708], [4.37, 0.25, 5.345], [6.125, 4.894, 10.672], [9.456, 5.36, 5.049], [1.282, 6.008, 12.423], [3.315, 7.041, 8.35], [0.288, 10.174, 11.306], [7.757, 0.165, 10.548], [8.207, 6.273, 7.196], [3.06, 4.377, 6.104], [7.349, 2.369, 6.793], [8.047, 5.244, 18.797], [9.875, 5.257, 22.899], [6.378, 8.064, 22.954], [8.208, 10.154, 18.855], [1.128, 9.215, 22.523], [9.877, 0.007, 22.9], [8.125, 3.964, 22.528], [4.608, 1.531, 17.397], [1.127, 7.745, 21.133], [1.125, 5.221, 20.941], [2.875, 5.257, 22.895], [3.046, 2.997, 15.419], [8.145, 1.011, 17.128], [2.877, 1.382, 21.425], [0.633, 9.12, 16.039], [8.128, 9.214, 22.528], [6.373, 2.814, 22.955], [6.376, 1.378, 21.43], [1.126, 3.965, 22.523], [8.124, 2.494, 21.141], [6.464, 1.158, 19.255], [2.877, 6.631, 21.425], [6.628, 2.498, 17.67], [4.635, 10.47, 20.942], [6.381, 6.499, 19.272], [2.877, 8.067, 22.95], [4.632, 5.222, 20.943], [4.627, 3.965, 22.525], [3.158, 4.022, 18.516], [2.918, 6.466, 19.321], [1.032, 10.256, 18.818], [8.127, 7.744, 21.139], [0.844, 3.574, 17.843], [6.156, 7.696, 15.278], [8.126, 5.218, 20.945], [4.627, 5.303, 18.864], [1.254, 5.281, 18.757], [9.99, 7.6, 16.629], [4.629, 7.746, 21.137], [9.874, 1.379, 21.428], [9.73, 6.843, 14.862], [9.894, 5.974, 19.284], [9.794, 1.082, 19.325], [6.108, 3.07, 15.807], [8.126, 10.469, 20.945], [4.795, 1.678, 15.107], [6.376, 5.255, 22.902], [1.046, 1.055, 17.275], [3.456, 0.248, 15.339], [1.364, 1.471, 14.059], [1.125, 10.47, 20.941], [6.325, 7.702, 17.276], [9.88, 8.067, 22.951], [4.576, 10.323, 18.693], [4.63, 9.215, 22.526], [1.124, 2.494, 21.134], [2.563, 2.379, 17.531], [2.735, 9.246, 18.768], [9.906, 9.025, 18.627], [6.168, 4.016, 18.808], [6.378, 6.629, 21.429], [4.627, 2.496, 21.135], [9.876, 6.63, 21.427], [6.377, 0.005, 22.904], [2.878, 0.008, 22.893], [8.034, 9.062, 16.757], [2.874, 2.817, 22.949], [1.192, 6.668, 17.297], [1.752, 9.953, 14.624], [2.826, 1.23, 19.258], [9.877, 2.817, 22.952], [8.738, 0.024, 14.659], [9.321, 2.077, 13.357], [5.779, 3.893, 11.967], [2.988, 8.123, 11.739], [8.432, 3.515, 17.869], [10.395, 5.428, 13.597], [5.09, 5.479, 14.429], [0.527, 3.864, 14.579], [9.919, 2.254, 17.711], [4.68, 6.341, 17.173], [8.141, 8.336, 13.418], [3.017, 7.673, 17.599], [4.605, 8.956, 17.152], [6.428, 9.18, 18.831], [8.116, 6.543, 17.29], [4.708, 9.086, 15.117], [6.679, 6.386, 11.095]]}, "structure_after_r2SCAN": {"cell_angstrom": [10.5, 10.5, 28.0], "elements": "Si Si Si O O O O O Si O O O O O O O O O Si O Si O O O Si O O O O O Si O Si O O Si Si O Si Si Si O O O Si O O O Si O O Si O Si Si O O O O O O O O Si O O O Si Si O Si Si Hf O O Hf Hf O Hf O O O O O O Hf O Hf O Hf Hf O O Hf Hf O O O O Hf O O Hf O O O O Hf Hf Hf O Hf O O O O O Hf O O O O O Hf O Hf Hf O Hf O O O Hf O Hf O O O O O Hf O O O Ba O Ba O Mg Ba O Mg O Ba Mg O O O Mg O", "tags": "1010001100100101101101001010101101011000111101100110110100011001010110001221222122211212222212121222111211211122111121211121212211112222212111211111111111111111", "positions_angstrom": [[6.066, 8.147, 11.038], [5.356, 6.507, 5.664], [5.62, 1.464, 8.921], [4.18, 5.397, 5.503], [1.628, 4.806, 5.431], [1.114, 8.47, 7.598], [4.927, 2.181, 10.198], [7.469, 4.379, 10.037], [8.049, 5.33, 5.876], [6.78, 2.412, 8.329], [6.538, 0.074, 14.782], [6.089, 2.103, 5.812], [2.906, 4.525, 7.727], [2.406, 3.5, 12.532], [0.042, 10.028, 5.799], [7.127, 1.448, 11.549], [5.226, 8.631, 12.304], [6.75, 5.894, 5.071], [3.392, 5.444, 8.96], [7.405, 9.061, 10.887], [1.043, 8.726, 6.006], [5.221, 8.116, 9.666], [2.514, 9.02, 5.447], [9.442, 9.755, 8.132], [10.249, 1.66, 9.369], [4.476, 9.098, 7.35], [0.96, 9.59, 12.634], [7.927, 3.803, 6.384], [2.807, 8.255, 14.434], [8.487, 1.21, 6.581], [9.004, 4.298, 10.647], [0.628, 8.974, 10.219], [0.017, 8.71, 8.756], [9.084, 4.552, 12.23], [3.513, 2.834, 5.79], [1.858, 2.851, 13.944], [8.008, 10.288, 15.436], [0.571, 7.324, 5.345], [4.574, 1.642, 6.163], [4.758, 7.742, 8.184], [5.719, 2.324, 11.595], [0.796, 0.94, 10.419], [6.386, 0.162, 9.457], [4.872, 1.815, 12.834], [0.358, 5.767, 5.784], [9.936, 3.026, 10.197], [9.187, 10.404, 11.607], [5.62, 6.753, 7.247], [9.351, 6.058, 8.31], [2.422, 5.078, 10.187], [9.65, 5.349, 9.678], [4.083, 9.208, 5.769], [4.946, 5.195, 9.513], [2.474, 4.992, 11.852], [9.804, 0.37, 7.003], [9.491, 7.526, 8.94], [4.896, 7.964, 5.045], [0.142, 5.61, 7.405], [4.504, 1.344, 7.768], [8.756, 1.026, 9.489], [3.854, 5.721, 12.233], [0.369, 1.413, 7.708], [4.37, 0.25, 5.345], [6.123, 5.062, 10.638], [9.456, 5.36, 5.049], [1.257, 5.921, 12.322], [3.315, 7.041, 8.35], [0.262, 10.17, 11.303], [7.733, 0.209, 10.51], [8.207, 6.273, 7.196], [3.06, 4.377, 6.104], [7.349, 2.369, 6.793], [8.087, 5.093, 18.298], [9.958, 5.08, 22.385], [6.461, 7.886, 22.44], [8.254, 10.0, 18.382], [1.212, 9.038, 22.009], [9.96, -0.171, 22.386], [8.209, 3.787, 22.014], [4.731, 1.346, 16.916], [1.21, 7.568, 20.619], [1.208, 5.043, 20.427], [2.959, 5.08, 22.381], [3.133, 2.8, 15.056], [8.271, 0.904, 16.645], [2.96, 1.204, 20.911], [0.939, 8.896, 16.319], [8.212, 9.036, 22.014], [6.457, 2.637, 22.441], [6.459, 1.2, 20.916], [1.209, 3.788, 22.009], [8.207, 2.316, 20.627], [6.59, 1.028, 18.766], [2.961, 6.454, 20.911], [6.743, 2.374, 17.213], [4.718, 10.293, 20.428], [6.445, 6.382, 18.773], [2.961, 7.89, 22.436], [4.715, 5.044, 20.429], [4.71, 3.787, 22.011], [3.31, 3.939, 17.863], [2.974, 6.287, 18.871], [1.102, 9.98, 18.178], [8.21, 7.567, 20.625], [0.961, 3.269, 17.566], [6.316, 7.517, 14.766], [8.209, 5.04, 20.431], [4.68, 5.291, 18.344], [1.418, 5.056, 18.28], [10.088, 7.311, 16.619], [4.712, 7.568, 20.623], [9.958, 1.201, 20.914], [9.91, 6.836, 14.74], [9.999, 5.885, 18.624], [9.928, 0.867, 18.773], [6.242, 2.921, 15.354], [8.209, 10.291, 20.431], [4.941, 1.438, 14.742], [6.459, 5.078, 22.388], [1.207, 0.847, 16.589], [3.527, 0.094, 14.685], [1.288, 1.355, 13.762], [1.208, 10.293, 20.427], [6.363, 7.622, 16.764], [9.963, 7.889, 22.437], [4.648, 10.116, 18.179], [4.713, 9.038, 22.012], [1.208, 2.316, 20.62], [2.669, 2.217, 17.093], [2.877, 9.044, 18.16], [9.882, 8.78, 18.328], [6.223, 3.942, 18.235], [6.461, 6.451, 20.915], [4.71, 2.318, 20.621], [9.959, 6.452, 20.912], [6.46, -0.172, 22.39], [2.961, -0.17, 22.379], [8.078, 8.951, 16.376], [2.958, 2.64, 22.435], [1.351, 6.298, 16.749], [1.629, 9.923, 14.608], [2.89, 1.029, 18.74], [9.96, 2.639, 22.438], [9.209, -0.236, 14.423], [9.217, 2.107, 13.283], [5.89, 3.949, 11.846], [2.765, 7.994, 11.67], [8.547, 3.38, 17.39], [10.489, 5.342, 13.601], [5.195, 5.216, 14.233], [0.594, 3.718, 14.452], [10.011, 2.071, 17.212], [4.7, 6.324, 16.652], [8.435, 8.033, 13.148], [2.929, 7.707, 16.521], [4.807, 8.978, 16.5], [6.457, 9.025, 18.405], [8.132, 6.385, 16.817], [4.803, 8.853, 14.374], [6.529, 6.544, 11.247]]}, "run_times": ["melt and quench of 2 cells with the learned potential PET-MAD, 64 runs (160 atoms): 2,010 to 4,848 s each on 4 vCPUs (AMD EPYC, Intel Xeon).", "r²SCAN relaxation, 128 runs (160 atoms): 110 to 1,041 s each on 16 vCPUs (AMD EPYC, Intel Xeon).", "HSE06 single point, 4 runs (160 atoms): 398 to 559 s each on 16 vCPUs (AMD EPYC)."]}